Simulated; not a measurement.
{"formula": "Cu2SiS3", "space_group": "Cmc2_1", "property": "point defect", "of": {"defect": "Al on Si's site"}, "method": {"name": "r²SCAN supercell at one k-point, searched from several starting structures in PBEsol, corrected for its size, and set against HSE06's band edges, with the energies of the states that are stable or nearly so from a larger supercell of 144 atoms", "program": "VASP 6.6.1, with our DFT code for the band edges and the permittivity, and pydefect 0.10.1 for the correction", "known_error": "Twenty-four acceptors' levels were 0.26 eV from measured ones on average, and mostly too deep; formation energies were 0.5 eV off for Schottky and Frenkel pairs, nearly all in halides, and a like calculation of neutral oxygen vacancies was 0.8 eV off; those tests had no larger supercell, with which 21 acceptors' error fell from 0.22 to 0.16 eV."}, "notes": ["Charges from +1 to −1 were calculated, in a supercell of 72 atoms whose images lie 10.9 Å apart. There, at one mean-value k-point, away from Γ, VASP relaxed eleven defect structures with PBEsol, and then, with r²SCAN, the best at each charge that the defect held. A relaxation stops, often at its first step in the second functional, once it is predicted to gain under 4 meV more in the first or 8 meV in the second, and that gain is counted. One that runs out of steps may have up to 50 meV left. The size correction (after Kumagai and Oba) uses a static permittivity of 9.0 to 10.6 by axis.", "Only the nearest neighbours are listed, so longer bonds may be left out.", "The remaining notes are on the crystal's structure and ground state.", "r²SCAN puts Cu's and Ag's filled d levels too high, so such a compound's gap is typically 0.6 to 1.1 eV too narrow, and can close."], "caution": "Some of these results are doubtful; see the notes after them.", "values": {"host_band_gap_eV": 2.39, "stable_charges": [0, -1], "transition_levels": [{"charges": "0/-1", "above_valence_band_eV": 0.12, "below_conduction_band_eV": 2.27, "kind": "shallow acceptor"}], "formation_energy_with_fermi_level_at_valence_band_top_eV": {"0": 1.09, "-1": 1.21}, "formation_energy_with_fermi_level_in_mid_gap_eV": 0.02, "growth_for_these_energies": {"favours_the_defect": "most", "chemical_potentials_from_elements_at_0_K_eV": {"Al": -1.86, "Si": -0.28}, "in_equilibrium_with": ["the phases into which the crystal would decompose, in its place", "solid Cu₅Si₂S₇ (structure by analogy)", "solid CuAlS₂ from the Materials Project"]}}, "structure": {"cell": {"a": 10.912, "b": 6.351, "c": 6.043}, "sites": [["Cu", "8b", 0.1614, 0.1638, 0], ["Si", "4a", 0, 0.3309, 0.471], ["S", "4a", 0, 0.3448, 0.8429], ["S", "8b", 0.1616, 0.177, 0.375]], "relaxed_in": "r²SCAN", "starting_structure": "a calculated one from the Materials Project"}, "ground_state": {"method": "r²SCAN", "program": "our DFT code", "energy_above_hull_meV_per_atom": 8, "magnetic_order": "none"}, "notes_on_the_results": {"notes": ["Aligned by the mean electrostatic potential, HSE06's valence-band top lies 0.74 eV below r²SCAN's, and its conduction-band bottom 0.09 eV above r²SCAN's, whose gap is 1.55 eV with the supercell's settings. Unless it is said below, a deep level stays put while those edges move, so its depth changes by that edge's shift.", "With r²SCAN, VASP also relaxed the states that are stable or nearly so in a larger supercell, of 144 atoms whose images lie 14.0 Å apart, and corrected them likewise. That changed their energies by +0.07 eV at 0 and −0.02 eV at −1. The results include those changes, while the structures and any other state's energy are the first cell's. Counting from the valence-band top, the first cell alone gave (0/−1) shallow, about 0.12 eV from the valence-band top by a hydrogen-like model.", "The level (0/−1) is shallow: no deeper state of its hole was found by a search that began in PBEsol, and a hydrogen-like model with a calculated band mass of 0.79 free-electron masses binds it by roughly 0.12 eV.", "At a charge of −1, it has 4 S at 2.17 to 2.33 Å, where Si had 4 S at 2.10 to 2.25 Å.", "These energies put the crystal 8 meV per atom above its competing phases of other formulas, which is within the functional's error, so it is taken as level with them, which narrows the chemical potentials' range or fixes them.", "With the Fermi level less than 1.18 eV below the conduction-band bottom its energy is below zero, so it would form until it had pushed the Fermi level back.", "Another form of this crystal is 2 meV per atom lower, so this one may be unstable to a distortion that this supercell can't hold."]}, "run_times": {"this_property": ["Our DFT code, r²SCAN single point (12 atoms, 48 k-points): 7 s on 4 vCPUs (AMD EPYC).", "Our DFT code, HSE06 single point with band energies (12 atoms, 60 k-points, bands at 7 k-points): 1.8 min on 16 vCPUs (AMD EPYC).", "Our DFT code, r²SCAN single point with band energies (12 atoms, 90 k-points, bands at 4 k-points): 15 s on 4 vCPUs (AMD EPYC).", "Our DFT code, r²SCAN DFPT Γ-point phonons, permittivity and Born charges with their ground state (12 atoms, 72 k-points, further k-points of its own for the field's response): 42 s on 16 vCPUs (AMD EPYC).", "pydefect, finite-size charge corrections, 11 runs: 2 to 3 s each on 4 vCPUs (AMD EPYC), summing to 25 s.", "Its runs, timed or not, include those on the perfect crystal, and any on an element, but not those behind its hull of competing phases."]}}